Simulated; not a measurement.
{"formula": "BaZn2V2O8", "space_group": "P-3", "property": "electronic permittivity and Born charges", "method": {"name": "HSE06 perturbation theory, with the ions held, on the structure from r²SCAN", "program": "dft", "known_error": "In our tests of HSE06 on 19 crystals without moments, the electronic permittivity was typically 2% from the measured one, and at worst 35% too low."}, "notes": ["The indices and the reflectance, at normal incidence, hold well below the gap and above the vibrations, and the polarisability is by Clausius and Mossotti's relation. A single permittivity is a mean over directions, and the single index and the reflectance follow from the mean electronic permittivity. The principal indices are listed lowest first, and the birefringence is their spread.", "Tensors have x along a and y in the plane of a and b, and a Born tensor is that of the atom at its site's listed position, with a row for each direction of the field. An element's sites are numbered in the structure's order.", "The structure's stability wasn't tested in HSE06.", "The remaining notes are on the crystal's structure and ground state.", "In our tests on thirteen oxides of pentavalent V, the gap in r²SCAN was from 13% narrower than the measured one to 30% wider, and more often wider."], "values": {"electronic_permittivity": 3.05, "refractive_index": 1.75, "principal_refractive_indices": [1.73, 1.754, 1.754], "birefringence": 0.023, "reflectance_below_the_gap": 0.074, "electronic_polarisability_Å3_per_formula_unit": 21.1, "electronic_permittivity_tensor": [[3.08, 0, 0], [0, 3.08, 0], [0, 0, 2.99]], "born_charges_e": [{"site": "Ba", "mean": 2.92, "tensor": [[2.78, 0.33, 0], [-0.33, 2.78, 0], [0, 0, 3.2]]}, {"site": "Zn", "mean": 2.31, "tensor": [[2.39, -0.32, 0], [0.32, 2.39, 0], [0, 0, 2.13]]}, {"site": "V", "mean": 3.63, "tensor": [[3.76, 0.18, 0], [-0.18, 3.76, 0], [0, 0, 3.39]]}, {"site": "O1", "mean": -1.54, "tensor": [[-0.69, 0.04, 0], [-0.04, -0.69, 0], [0, 0, -3.24]]}, {"site": "O2", "mean": -1.95, "tensor": [[-2.25, -1.11, 0.29], [-1.07, -2.32, 0.69], [0.1, 0.72, -1.29]]}]}, "structure": {"cell": {"a": 5.553, "c": 8.146}, "sites": [["Ba", "1a", 0, 0, 0], ["Zn", "2d", "1/3", "2/3", 0.2915], ["V", "2d", "1/3", "2/3", 0.7284], ["O", "2d", "1/3", "2/3", 0.524], ["O", "6g", 0.0187, 0.4066, 0.8026]], "relaxed_in": "r²SCAN", "starting_structure": "a calculated one, made by putting other elements into a structure from the Materials Project or the Crystallography Open Database and relaxing it with the learned potential PET-OMat"}, "ground_state": {"method": "r²SCAN", "program": "dft", "energy_above_hull_meV_per_atom": 1, "magnetic_order": "none"}, "run_times": {"this_property": ["HSE06 single point (13 atoms, 18 k-points): 9 s on 16 vCPUs (AMD EPYC).", "HSE06 DFPT permittivity and Born charges with their ground state (13 atoms, 18 k-points, further k-points of its own for the field's response): 30 s on 16 vCPUs (AMD EPYC).", "Together these used 10 vCPU-minutes."]}}